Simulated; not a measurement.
{"material": "Pnma YF₃(010) on I4/mmm PbF₄(001)", "family": "junctions of semiconductors and insulators", "design": {"substrate": "PbF4", "film": "YF3", "fit": 1}, "method": "One abrupt interface between two stoichiometric slabs in vacuum, at 0 K, with the film strained to the substrate. Indices are on the axes of each space group's standard setting. Each crystal was relaxed beforehand in r²SCAN+rVV10 in VASP. The learned potential PET-MAD ranked its faces and endings, and with D3 chose the arrangement, and but for magnetic metals and some other magnets set the film's thinning and inner displacements and each slab's far face, which DFT holds as they are. r²SCAN+rVV10 in our DFT code (PAW, 480 eV, dipole correction) relaxed up to 6 Å on each side of the interface, and the same atoms of each slab alone, for up to three pairs of endings. The values are those of the pair with the highest work of separation less the cost of its two cuts, which is the potential's less what the bare slabs gain in DFT. Band edges are those of the unstrained bulk crystals in HSE06, plus any spin–orbit shift from r²SCAN in VASP, lined up by the atoms' potentials in each slab's middle, and followed to the interface along any field there.", "check_against_measurements": {"summary": "The valence offsets were compared with published measurements on 103 pairs, whatever face was measured, and the conduction offsets on 40, many of them derived from measured gaps. They were 0.91 and 0.93 eV off (root mean square). Half of the valence offsets were within 0.38 eV, but 19 missed by over 1 eV, and the worst by 3.9 eV. Sorted afterwards, those with a face that is said to be made neutral by a partly filled plane, or with a warning of a field, did no better than predicting no change, and those with a gap of over 6 eV were about 1.2 eV off. The work and the dipole are unchecked. About a fifth of the library was added after this comparison: most of its magnets, ordered alloys and semimetals, every crystal of over 24 atoms, and those with Pr, Nd or a noble gas.", "properties": {"valence offset": {"bar": "missed, with a mean error in a change of 0.92 eV, against a bar of 0.35 and 1.76 for predicting no change", "least_change_taken_as_resolved": "0.95 eV"}, "conduction offset": {"bar": "missed, with a mean error in a change of 0.70 eV, against a bar of 0.35 and 1.42 for predicting no change", "least_change_taken_as_resolved": "0.95 eV"}}}, "known_limit": "Our DFT code often warns that a k-mesh, which is shifted off Γ, lacks the crystal's symmetry. For 107 bulk crystals with that warning, the HSE06 gaps were within 0.1 eV of VASP's. Its effect on the slabs is untested.", "warnings": ["Nothing tests how far the two crystals would react in time, or whether this interface could be grown. Other faces, endings or oxygen contents can give very different values."], "caution": "Some of these results are doubtful; see the notes after them.", "substrate": {"formula": "PbF4", "space_group": "I4/mmm", "lattice_lengths_A": [4.281, 4.281, 7.691], "face": "(001)", "cells_in_the_ending": 1, "outer_planes_before_relaxing": "F, PbF₂ at 2.0 Å", "on_the_relaxed_bare_face": "each element's outermost atom lies at a depth of 0.0 Å for F and 2.0 Å for Pb", "hse06_gap_eV": 3.76, "r2scan_rvv10_gap_without_spin_orbit_coupling_eV": 2.58, "spin_orbit_coupling_included": true, "bare_ionisation_energy_eV": 12.17, "bare_electron_affinity_eV": 8.41}, "film": {"formula": "YF3", "space_group": "Pnma", "lattice_lengths_A": [6.37, 6.835, 4.34], "face": "(010)", "cells_in_the_ending": 1, "outer_planes_before_relaxing": "F₂, Y₂F₂ at 1.3 Å, F₂ at 2.6 Å", "on_the_relaxed_bare_face": "each element's outermost atom lies at a depth of 0.0 Å for F and 1.3 Å for Y", "note": "The lattice lengths are the unstrained crystal's, and the bare levels the strained film's.", "hse06_gap_eV": 10.31, "r2scan_rvv10_gap_without_spin_orbit_coupling_eV": 8.72, "spin_orbit_coupling_included": true, "bare_ionisation_energy_eV": 10.8, "bare_electron_affinity_eV": 0.48}, "fit": "2 cells of YF₃(010) on 3 of PbF₄(001), with [001] along [100], in 55.0 Å² and 171 atoms; the film is strained by +0.8% and −1.4% in the plane and +0.3% along its normal", "values": {"valence_offset_eV": 1.4, "conduction_offset_eV": 7.96, "work_of_separation_J_per_m2": 0.33, "shortest_distance_across_A": 2.44, "interface_dipole_eV": 0.03, "alignment": "staggered (type II), with the lower conduction edge in PbF₄ and the higher valence edge in YF₃"}, "standard_errors": {}, "definitions": {"valence_offset_eV": "The film's valence edge less the substrate's.", "conduction_offset_eV": "The film's conduction edge less the substrate's.", "work_of_separation_J_per_m2": "The energy to part the interface into two relaxed slabs, with the film still strained.", "shortest_distance_across_A": "The shortest distance between an atom of the substrate and one of the film.", "interface_dipole_eV": "How far joining raises the film's levels against the substrate's, from where a common vacuum level puts them."}, "search": ["the learned potential PET-MAD, with D3's dispersion, relaxed 32 placings, and has a work of separation of 0.53 J/m² for this one", "PbF₄ ends, before relaxing and in one cell of its face, in F, PbF₂ at 2.0 Å", "YF₃ ends, before relaxing and in one cell of its face, in F₂, Y₂F₂ at 1.3 Å, F₂ at 2.6 Å"], "other_endings": [], "bonding": "shortest distance across 2.44 Å (Y–F, the film's atom first); contacts within 1.17 times their covalent radii and 0.7 Å of both atoms' shortest: Y–F 5.5 per nm² at 2.44–2.54 Å", "structure": {"cell_A": [[4.281, 0.0, 0.0], [0.0, 12.842, 0.0], [0.0, 0.0, 53.76]], "symbols": "F Pb F F F F Pb F F F F Pb F F F F Pb F F F F Pb F F F F Pb F F F F Pb F F F F Pb F F F F Pb F F F F Pb F F F F Pb F F F F Pb F F F F Pb F F F F Pb F F F F Pb F F F F F Y Y F F F F F F Y Y F F F F F F Y Y F F F F F F Y Y F F F F F F Y Y F F F F F F Y Y F F F F F F Y Y F F F F F F Y Y F F F F F F Y Y F F F F F F Y Y F F F F F F Y Y F F F F F F Y Y F F F F", "substrate_atoms": 75, "positions_from_the_learned_potential_A": [[4.27, 0.0, 6.76], [4.28, 0.0, 8.71], [4.27, 2.14, 8.67], [2.14, 12.84, 8.67], [2.14, 2.14, 10.74], [0.0, 4.29, 10.68], [2.14, 2.14, 12.71], [2.14, 0.0, 12.71], [0.0, 2.14, 12.71], [0.0, 0.0, 14.57], [2.14, 2.14, 14.69], [0.0, 0.0, 16.55], [0.0, 2.14, 16.55], [2.14, 0.0, 16.55], [2.14, 2.14, 18.42], [4.28, 4.28, 18.54], [2.14, 2.14, 20.4], [2.14, 0.0, 20.4], [0.0, 2.14, 20.4], [4.15, 0.19, 22.45], [2.1, 2.13, 22.39], [4.06, 12.83, 24.41], [4.1, 2.15, 24.85], [1.93, 0.06, 24.54], [3.76, 4.93, 26.28], [4.27, 4.28, 6.76], [4.28, 4.28, 8.71], [4.27, 6.42, 8.67], [2.14, 4.28, 8.67], [2.14, 6.42, 10.74], [0.0, 8.57, 10.68], [2.14, 6.42, 12.71], [2.14, 4.28, 12.71], [0.0, 6.42, 12.71], [0.0, 4.28, 14.57], [2.14, 6.42, 14.69], [0.0, 4.28, 16.55], [0.0, 6.42, 16.55], [2.14, 4.28, 16.55], [2.14, 6.42, 18.42], [4.28, 8.56, 18.54], [2.14, 6.42, 20.4], [2.14, 4.28, 20.4], [0.0, 6.42, 20.4], [4.13, 4.12, 22.44], [2.17, 6.4, 22.39], [4.02, 4.3, 24.4], [0.09, 6.43, 24.22], [1.88, 4.15, 24.46], [0.29, 8.58, 26.21], [4.27, 8.56, 6.76], [4.28, 8.56, 8.71], [4.27, 10.7, 8.67], [2.14, 8.56, 8.67], [2.14, 10.7, 10.74], [0.0, 0.0, 10.68], [2.14, 10.7, 12.71], [2.14, 8.56, 12.71], [0.0, 10.7, 12.71], [0.0, 8.56, 14.57], [2.14, 10.7, 14.69], [0.0, 8.56, 16.55], [0.0, 10.7, 16.55], [2.14, 8.56, 16.55], [2.14, 10.7, 18.42], [4.28, 12.84, 18.54], [2.14, 10.7, 20.4], [2.14, 8.56, 20.4], [0.0, 10.7, 20.4], [0.11, 8.55, 22.25], [2.14, 10.74, 22.39], [0.2, 8.56, 24.22], [0.01, 10.69, 24.18], [2.33, 8.57, 24.38], [4.05, 12.2, 26.31], [3.72, 5.33, 47.0], [0.44, 8.54, 47.0], [0.66, 3.95, 45.73], [3.5, 7.16, 45.73], [1.44, 6.22, 45.77], [2.73, 9.43, 45.76], [0.49, 8.49, 44.42], [3.68, 5.28, 44.42], [1.51, 4.18, 43.58], [2.66, 7.39, 43.58], [1.29, 8.71, 42.29], [2.87, 5.5, 42.29], [0.66, 6.47, 42.28], [3.51, 3.26, 42.28], [2.66, 7.4, 41.01], [1.5, 4.19, 41.01], [3.64, 5.29, 40.13], [0.52, 8.5, 40.13], [0.74, 3.99, 38.86], [3.43, 7.2, 38.86], [1.37, 6.22, 38.86], [2.8, 9.43, 38.86], [0.52, 8.5, 37.58], [3.64, 5.29, 37.58], [1.5, 4.19, 36.71], [2.66, 7.4, 36.71], [1.29, 8.71, 35.43], [2.88, 5.49, 35.43], [0.66, 6.47, 35.43], [3.51, 3.26, 35.43], [2.66, 7.4, 34.15], [1.5, 4.19, 34.15], [3.64, 5.29, 33.28], [0.52, 8.5, 33.28], [0.72, 3.99, 31.97], [3.43, 7.19, 31.92], [1.37, 6.22, 32.02], [2.8, 9.42, 32.0], [0.53, 8.49, 30.69], [3.64, 5.3, 30.71], [1.54, 4.21, 29.89], [2.63, 7.39, 29.81], [1.35, 8.73, 28.42], [2.82, 5.49, 28.46], [0.59, 6.43, 28.51], [3.56, 3.22, 28.63], [2.54, 7.3, 27.23], [1.56, 4.02, 27.33], [3.72, 11.75, 47.0], [0.44, 2.12, 47.0], [0.66, 10.37, 45.73], [3.5, 0.74, 45.73], [1.44, 12.64, 45.77], [2.73, 3.01, 45.76], [0.49, 2.07, 44.42], [3.68, 11.7, 44.42], [1.51, 10.6, 43.58], [2.66, 0.97, 43.58], [1.29, 2.29, 42.29], [2.87, 11.92, 42.29], [0.66, 0.05, 42.28], [3.51, 9.68, 42.28], [2.66, 0.98, 41.01], [1.5, 10.61, 41.01], [3.64, 11.71, 40.13], [0.52, 2.08, 40.13], [0.74, 10.41, 38.86], [3.43, 0.77, 38.86], [1.37, 12.64, 38.86], [2.8, 3.01, 38.86], [0.52, 2.08, 37.58], [3.64, 11.71, 37.58], [1.5, 10.61, 36.71], [2.66, 0.98, 36.71], [1.29, 2.28, 35.43], [2.88, 11.91, 35.43], [0.66, 0.05, 35.43], [3.51, 9.68, 35.43], [2.66, 0.98, 34.15], [1.5, 10.61, 34.15], [3.64, 11.71, 33.28], [0.52, 2.08, 33.28], [0.74, 10.38, 31.92], [3.44, 0.74, 31.98], [1.37, 12.62, 32.02], [2.8, 3.0, 32.02], [0.55, 2.07, 30.77], [3.64, 11.69, 30.72], [1.55, 10.6, 29.81], [2.68, 0.97, 29.89], [1.34, 2.31, 28.65], [2.85, 11.96, 28.48], [0.61, 0.07, 28.66], [3.6, 9.69, 28.52], [2.47, 1.03, 27.29], [1.68, 10.61, 27.24]], "relaxed_positions_A": [[4.27, 0.0, 6.76], [4.28, 0.0, 8.71], [4.27, 2.14, 8.67], [2.14, 12.84, 8.67], [2.14, 2.14, 10.74], [0.0, 4.29, 10.68], [2.14, 2.14, 12.71], [2.14, 0.0, 12.71], [0.0, 2.14, 12.71], [0.0, 0.0, 14.57], [2.14, 2.14, 14.69], [0.0, 0.0, 16.55], [0.0, 2.14, 16.55], [2.14, 0.0, 16.55], [2.14, 2.14, 18.42], [4.28, 4.28, 18.54], [2.14, 2.14, 20.4], [2.14, 0.0, 20.4], [0.0, 2.14, 20.4], [4.13, 0.24, 22.51], [2.08, 2.13, 22.37], [4.06, 12.83, 24.46], [4.15, 2.15, 24.87], [1.93, 0.08, 24.46], [3.75, 5.07, 26.27], [4.27, 4.28, 6.76], [4.28, 4.28, 8.71], [4.27, 6.42, 8.67], [2.14, 4.28, 8.67], [2.14, 6.42, 10.74], [0.0, 8.57, 10.68], [2.14, 6.42, 12.71], [2.14, 4.28, 12.71], [0.0, 6.42, 12.71], [0.0, 4.28, 14.57], [2.14, 6.42, 14.69], [0.0, 4.28, 16.55], [0.0, 6.42, 16.55], [2.14, 4.28, 16.55], [2.14, 6.42, 18.42], [4.28, 8.56, 18.54], [2.14, 6.42, 20.4], [2.14, 4.28, 20.4], [0.0, 6.42, 20.4], [4.16, 4.07, 22.53], [2.18, 6.4, 22.37], [4.14, 4.3, 24.5], [0.12, 6.43, 24.14], [1.98, 4.15, 24.39], [0.23, 8.6, 26.19], [4.27, 8.56, 6.76], [4.28, 8.56, 8.71], [4.27, 10.7, 8.67], [2.14, 8.56, 8.67], [2.14, 10.7, 10.74], [0.0, 0.0, 10.68], [2.14, 10.7, 12.71], [2.14, 8.56, 12.71], [0.0, 10.7, 12.71], [0.0, 8.56, 14.57], [2.14, 10.7, 14.69], [0.0, 8.56, 16.55], [0.0, 10.7, 16.55], [2.14, 8.56, 16.55], [2.14, 10.7, 18.42], [4.28, 12.84, 18.54], [2.14, 10.7, 20.4], [2.14, 8.56, 20.4], [0.0, 10.7, 20.4], [0.1, 8.55, 22.25], [2.14, 10.74, 22.37], [0.15, 8.57, 24.22], [0.0, 10.7, 24.09], [2.29, 8.57, 24.28], [4.09, 12.12, 26.3], [3.72, 5.32, 46.93], [0.44, 8.53, 46.93], [0.66, 3.94, 45.66], [3.5, 7.15, 45.66], [1.44, 6.21, 45.7], [2.73, 9.42, 45.69], [0.49, 8.49, 44.35], [3.68, 5.27, 44.35], [1.51, 4.17, 43.51], [2.66, 7.38, 43.51], [1.29, 8.7, 42.22], [2.87, 5.49, 42.22], [0.66, 6.46, 42.21], [3.51, 3.25, 42.21], [2.66, 7.39, 40.94], [1.5, 4.18, 40.93], [3.64, 5.28, 40.06], [0.52, 8.49, 40.06], [0.74, 3.98, 38.78], [3.43, 7.19, 38.78], [1.37, 6.21, 38.78], [2.8, 9.42, 38.79], [0.52, 8.49, 37.51], [3.64, 5.28, 37.51], [1.5, 4.18, 36.64], [2.66, 7.39, 36.64], [1.29, 8.7, 35.36], [2.88, 5.48, 35.36], [0.66, 6.47, 35.36], [3.51, 3.25, 35.36], [2.66, 7.39, 34.08], [1.5, 4.18, 34.08], [3.64, 5.28, 33.21], [0.52, 8.49, 33.21], [0.72, 3.98, 31.95], [3.43, 7.18, 31.92], [1.36, 6.21, 31.93], [2.8, 9.41, 31.93], [0.52, 8.49, 30.63], [3.64, 5.29, 30.64], [1.52, 4.2, 29.81], [2.63, 7.39, 29.77], [1.36, 8.74, 28.45], [2.79, 5.5, 28.47], [0.57, 6.43, 28.47], [3.56, 3.23, 28.51], [2.5, 7.31, 27.19], [1.56, 4.0, 27.19], [3.72, 11.74, 46.93], [0.44, 2.11, 46.93], [0.66, 10.36, 45.66], [3.5, 0.73, 45.66], [1.44, 12.63, 45.7], [2.73, 3.0, 45.69], [0.49, 2.06, 44.35], [3.68, 11.69, 44.35], [1.51, 10.59, 43.51], [2.66, 0.96, 43.51], [1.29, 2.28, 42.22], [2.87, 11.91, 42.22], [0.66, 0.04, 42.21], [3.51, 9.67, 42.21], [2.66, 0.97, 40.94], [1.5, 10.6, 40.93], [3.64, 11.7, 40.06], [0.52, 2.07, 40.06], [0.74, 10.4, 38.78], [3.43, 0.77, 38.78], [1.37, 12.63, 38.78], [2.8, 3.0, 38.79], [0.52, 2.07, 37.51], [3.64, 11.7, 37.51], [1.5, 10.61, 36.64], [2.66, 0.97, 36.64], [1.29, 2.28, 35.36], [2.88, 11.91, 35.36], [0.66, 0.04, 35.36], [3.51, 9.68, 35.36], [2.66, 0.97, 34.08], [1.5, 10.6, 34.08], [3.64, 11.7, 33.21], [0.52, 2.07, 33.21], [0.73, 10.38, 31.92], [3.44, 0.75, 31.95], [1.37, 12.62, 31.94], [2.8, 3.0, 31.94], [0.54, 2.07, 30.69], [3.64, 11.69, 30.65], [1.54, 10.61, 29.78], [2.68, 0.98, 29.81], [1.35, 2.3, 28.59], [2.84, 11.95, 28.5], [0.61, 0.07, 28.58], [3.6, 9.68, 28.49], [2.47, 1.0, 27.2], [1.7, 10.59, 27.19]], "largest_force_eV_per_A": 0.065}, "notes_on_the_results": {"warnings": ["The calculated cell of PbF₄ differs in shape from its measured one by over 5%, so the fit and the strains may not be the real crystal's."]}, "run_times": ["structure search with the learned potential PET-MAD and D3 (171 atoms): 506 s on 16 vCPUs (AMD EPYC).", "r²SCAN+rVV10 potentials and edges of a bulk crystal in our DFT code, 2 runs (5 to 16 atoms): 5 s each on 16 vCPUs (AMD EPYC).", "HSE06 band edges of a bulk crystal in our DFT code, 2 runs (5 to 16 atoms): 6 to 9 s each on 16 vCPUs (AMD EPYC, Intel Xeon).", "r²SCAN+rVV10 relaxation of a slab in our DFT code, 3 runs (75 to 171 atoms): 44 to 828 s each on 16 vCPUs (AMD EPYC, Intel Xeon).", "r²SCAN+rVV10 single point of a slab in our DFT code, 3 runs (75 to 171 atoms): 31 to 191 s each on 16 vCPUs (AMD EPYC, Intel Xeon)."]}